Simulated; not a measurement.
{"formula": "HfTi6Mn2", "space_group": "C2/m", "property": "magnetic ground state among collinear orders", "method": {"name": "r²SCAN", "program": "dft", "known_error": "On metals of V to Ni other than oxides and halides in our tests, it told rightly whether a magnet has a net moment or is an antiferromagnet in 82 of 96, made strong magnets' net moments 14% too large on average, and gave moments to 13 of 22 that have no magnetic order. Its competing phases and elements may have used any of our builds. Put on one zero, their energies agreed within 0.13 meV per atom in nine of ten, but about one magnetic run in fifty ended in another state."}, "notes": ["The values leave out spin–orbit coupling."], "structure": {"cell": {"a": 10.237, "b": 3.063, "c": 9.7, "beta": 108.93}, "sites": [["Hf", "2a", 0, 0, 0], ["Ti", "4i", 0.0209, 0, 0.3224], ["Ti", "4i", 0.3079, 0, 0.1288], ["Ti", "4i", 0.3212, 0, 0.4249], ["Mn", "4i", 0.3333, 0, 0.7723]], "relaxed_in": "r²SCAN", "starting_structure": "a calculated one from the Alexandria database"}, "values": {"magnetic_order": "none", "kind_of_order_is_decided_in_this_method": true, "net_moment_μB_per_formula_unit": 0.0}, "ground_state": {"method": "r²SCAN", "program": "dft", "energy_above_hull_meV_per_atom": 18}, "notes_on_the_results": {"notes": ["No lower state came from starting with parallel or opposed spins."]}}